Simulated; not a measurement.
{"series": "O on Sb in InSb", "what_changes": "the dopant's concentration, and with it the shape of its ordered array", "about": "These values are gathered from the members' own records, and the series may have further members that aren't given here. A pair of members is compared in the methods that have both. The methods disagree on it if two put it in opposite orders, each by more than any stated margin, and it's otherwise too close to tell if one is within that margin. Signs are counted likewise. A percentage is null where the mean size is within the margin. Agreement between methods doesn't show that they're right.", "quantities": [{"quantity": "the lattice's mean linear strain over the dopants' density, in Å³", "methods_and_checks": ["r²SCAN in VASP 6.6.1 (our patched build): the stress of an ordered supercell, relaxed at the undoped lattice, over the host's stiffness. Against measured lattices, for 17 dopants in Si, Ge, diamond, GaAs, GaSb and two oxides, the median error in the strain over the dopants' density was 0.25 Å³, or 9%, with every sign right, which passed our check. In those oxides, Nb's in SrTiO₃ was 1% too large, and Sn's in In₂O₃ 37% too small. It has no layered host."], "members": [{"member": "1.56% of the Sb sites (2.3×10²⁰ cm⁻³)", "note": "In r²SCAN, TASK and LAK a band edge isn't well defined.", "r²SCAN": -14.02}, {"member": "3.12% of the Sb sites (4.5×10²⁰ cm⁻³)", "note": "In HSE06, r²SCAN, TASK and LAK its carriers are neither clearly free nor clearly bound. In HSE06, r²SCAN, TASK and LAK a band edge isn't well defined.", "r²SCAN": -13.96}, {"member": "6.25% of the Sb sites (9.0×10²⁰ cm⁻³)", "note": "In HSE06, r²SCAN, TASK and LAK its carriers are neither clearly free nor clearly bound. In HSE06, r²SCAN, TASK and LAK a band edge isn't well defined.", "r²SCAN": -13.94}]}]}